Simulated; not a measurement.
{"molecule": "SO", "what": "The cross section and rate for the ionisation of sulfur monoxide by electrons, with its polarisability, in the gas", "formula": "OS", "about": "Each species is calculated as one molecule in vacuum, in its lowest form found. Molecules are chosen to fill series, and some have never been made.", "series": ["The ions of MO, in the gas", "The ions of SOₙ, in the gas", "The ions of S(O)Hₙ, in the gas", "The ions of SOFₙ, in the gas", "The ions of SOClₙ, in the gas", "The ions of SOBrₙ, in the gas", "The ions of SOIₙ, in the gas"], "method": {"structure": "The lowest form found of the neutral, a triplet, from starts that the learned potential OrbMol-v2 proposed. It was relaxed in ωB97X-D3(BJ), in PySCF.", "cross_section": "The binary-encounter-Bethe (BEB) model of Kim and Rudd (Phys. Rev. A 50, 3954), a formula with no fitted constant, on the binding and kinetic energies of Hartree–Fock orbitals from PySCF 2.15.1. Those are in def2-TZVP. The level with the largest share (95%) of the orbital that ωB97X-D3(BJ)'s ion lacks is moved to ωB97M-V's vertical ionisation energy, as is any that lies above that, and the others keep Hartree–Fock's energies, which are often too deep. The rates depend strongly on those levels, so they're rougher than the peak. It's the total over all the ions that a collision gives, but leaves out excitation followed by autoionisation. Orbitals of like energies are listed together. Atoms beyond Ne have that basis uncontracted, and SBKJC core potentials, after Huo and Kim (Chem. Phys. Lett. 319, 576). Ionisation from those cores is left out.", "on_G₀W₀'s_levels": "The same sum, on ωB97X-D3(BJ)'s orbitals in that basis, with their binding energies from PySCF's G₀W₀ (density-fitted, by analytic continuation), and with no level moved. Each estimates a band of the photoelectron spectrum, without spin–orbit coupling, though beyond about 20 eV a real band often breaks up into satellites. Levels that DFT puts deeper than 40 eV only keep DFT's energies, and are marked so. A level's make-up is Löwdin's, in the free atoms' orbitals. Each spin has levels of its own, which only roughly stand for the ion's multiplets.", "dipole_and_polarisability": "ωB97M-V without its VV10 term, in PySCF, with all electrons in x2c-TZVPPall and diffuse functions. The polarisability is the electronic part alone, from the dipole in small static fields."}, "checks_against_measurements": ["On 13 measured peak cross sections of main-group molecules (etchants, CO2 and halides of Si, Ga, Ge and Sn), BEB on Hartree–Fock's levels is off by a mean of 1.54 Å² (20.6%), and it misses the limits that were set beforehand (20% in values, 50% in their differences, and 85% of those with the right sign). Its mean signed error is -9.8%, and its largest is 3.71 Å². Its differences between related molecules are 38% off, and 10 of the 11 that are clearly not zero have the right sign. On those 13, BEB on G₀W₀'s levels is off by 22.7%, and misses the limits too. On 7 more (alcohols, oxides of nitrogen and C2H2), which are too few to judge, the two are off by 12.5% and 20.6%, or 16.1% and 19.5% with a rough value for SiMe4.", "The rates, and the cross sections away from the peak, aren't checked.", "On 240 measured photoelectron bands up to 20 eV, of 50 small closed-shell molecules with no metal (matched in order), G₀W₀ is off by a mean of 0.24 eV (1.6%) and at most 1.0 eV, which passes the limit of 3% that was set beforehand. On 58 measured first bands of closed shells, many with heavy atoms, G₀W₀ is off by a mean of 0.15 eV (1.3%) and at most 0.5 eV, which passes the limit of 3% that was set beforehand. Radicals' aren't checked.", "On 16 measured polarisabilities (of hydrides, halides, three metallocenes and OsO4), ωB97M-V is off by a mean of 0.31 Å³ (3.6%), which passes the limit of 6% that was set beforehand, as do its trends. It had no case like this one, so this counts as unchecked."], "vertical_ionisation_energy_eV": {"ωB97M-V": 10.43, "PBE0-D3(BJ)": 10.66, "r²SCAN-D4": 10.65, "B2GP-PLYP-D3(BJ)": 10.36, "CCSD(T)": 10.31}, "Hartree–Fock_orbitals_[binding_eV,kinetic_eV,electrons]": [[11.6, 35.4, 2, "moved to the ionisation energy"], [13.6, 39.1, 2], [15.6, 41.4, 1], [17.5, 51.7, 1], [18.4, 53.5, 2], [21.7, 40.4, 1], [25.9, 32.0, 1], [37.0, 60.7, 1], [39.7, 69.2, 1], [561.3, 794.6, 2]], "BEB_cross_section_Å²": {"12 eV": 0.178, "15 eV": 0.589, "20 eV": 1.44, "30 eV": 2.83, "50 eV": 4.05, "70 eV": 4.39, "100 eV": 4.35, "200 eV": 3.55, "500 eV": 2.12, "1000 eV": 1.3}, "its_peak": {"eV": 80, "Å²": 4.42}, "BEB_rate_coefficient_for_Maxwellian_electrons_m³_per_s": {"kT = 2 eV": {"value": 9.4e-17, "with_the_methods'_highest_and_lowest_ionisation_energies": [8.3e-17, 1e-16]}, "kT = 3 eV": {"value": 7.9e-16, "with_the_methods'_highest_and_lowest_ionisation_energies": [7.3e-16, 8.3e-16]}, "kT = 5 eV": {"value": 5.3e-15, "with_the_methods'_highest_and_lowest_ionisation_energies": [5e-15, 5.4e-15]}, "kT = 10 eV": {"value": 2.8e-14, "with_the_methods'_highest_and_lowest_ionisation_energies": [2.8e-14, 2.9e-14]}}, "on_G₀W₀'s_levels": {"G₀W₀_levels_[binding_eV,kinetic_eV,electrons,make-up]": [[10.5, 40.5, 2, "66% S 3p, 32% O 2p"], [13.9, 41.9, 2, "62% O 2p, 36% S 3p"], [14.9, 48.3, 1, "51% O 2p, 25% S 3p"], [15.8, 47.4, 2, "66% O 2p, 33% S 3p"], [16.1, 52.8, 1, "57% O 2p, 22% S 3p"], [20.2, 37.6, 1, "55% S 3s, 20% O 2s"], [22.1, 34.4, 1, "62% S 3s"], [32.1, 61.7, 1, "62% O 2s"], [33.5, 65.2, 1, "65% O 2s"], [524.5, 793.9, 2, "100% O 1s", "DFT's"]], "BEB_cross_section_Å²": {"12 eV": 0.154, "15 eV": 0.512, "20 eV": 1.46, "30 eV": 2.96, "50 eV": 4.29, "70 eV": 4.65, "100 eV": 4.61, "200 eV": 3.77, "500 eV": 2.26, "1000 eV": 1.38}, "its_peak": {"eV": 80, "Å²": 4.68}, "BEB_rate_coefficient_for_Maxwellian_electrons_m³_per_s": {"kT = 2 eV": 8.5e-17, "kT = 3 eV": 7.5e-16, "kT = 5 eV": 5.3e-15, "kT = 10 eV": 2.9e-14}, "agreement": "Its first level, at 10.51 eV, is within 1% of ωB97M-V's vertical ionisation energy without its spin–orbit shift. Its peak is 6% above that on Hartree–Fock's levels, and its rate at kT = 3 eV is 5% below theirs."}, "in_ωB97M-V": {"dipole_moment_D": 1.58, "mean_polarisability_Å³": 3.48}, "atoms_in_ωB97X-D3(BJ)_Å": "S 0.000 0.000 0.000; O -0.051 0.792 1.249", "run_times": ["ωB97X-D3(BJ) relaxations of a neutral species, with its vibrations, and its single points in four functionals and with spin–orbit coupling, and its ions at that structure, its Hartree–Fock orbitals and its dipole in small fields, in PySCF (2 atoms): 63 s on 4 vCPUs (AMD EPYC).", "ωB97X-D3(BJ) single points of a neutral and its cation, with the neutral's Hartree–Fock orbitals and G0W0 levels, in PySCF (2 atoms): 9 s on 4 vCPUs (AMD EPYC)."]}